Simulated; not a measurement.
{"formula": "Sr2RhPtAl4", "space_group": "Amm2", "property": "electric field gradients and quadrupole couplings", "method": {"name": "r²SCAN", "program": "dft", "known_error": "These runs use's own PAW data, which differ from the ground state's."}, "notes": ["The gradients are for atoms at rest. Vzz is the tensor's principal value of largest size. A coupling is the size of eQVzz/h, for the isotope's tabulated quadrupole moment Q (Stone, IAEA, INDC(NDS)-0833, 2021). A site's number counts its element's sites in the structure's order.", "Spin–orbit coupling is left out, which can move the gradients at and beside Pt. In our tests it moved some heavy elements' by next to nothing, and Bi's in Bi₂Se₃ by over half.", "We haven't compared a gradient at Pt with measurement, so the known error doesn't cover it."], "structure": {"cell": {"a": 7.347, "b": 4.232, "c": 11.454}, "sites": [["Sr", "2a", 0, 0, 0], ["Sr", "2b", 0.5, 0, 0.0951], ["Rh", "2a", 0, 0, 0.2648], ["Pt", "2b", 0.5, 0, 0.8269], ["Al", "4c", 0.1852, 0, 0.7308], ["Al", "4c", 0.3091, 0, 0.3621]], "relaxed_in": "r²SCAN", "starting_structure": "a calculated one from the Open Quantum Materials Database"}, "values": {"sites": {"Sr1": {"Vzz_1e21_V_per_m2": -7.78, "asymmetry": 0.76, "isotope": "87Sr", "quadrupole_coupling_size_MHz": 57.4, "highest_NQR_line_MHz": 9.1}, "Sr2": {"Vzz_1e21_V_per_m2": -8.12, "asymmetry": 0.59, "isotope": "87Sr", "quadrupole_coupling_size_MHz": 59.9, "highest_NQR_line_MHz": 9.7}, "Rh": {"Vzz_1e21_V_per_m2": 8.31, "asymmetry": 0.22}, "Pt": {"Vzz_1e21_V_per_m2": 24.1, "asymmetry": 0.42, "Vzz_axis": "along c"}, "Al1": {"Vzz_1e21_V_per_m2": 3.59, "asymmetry": 0.18, "isotope": "27Al", "quadrupole_coupling_size_MHz": 12.7, "highest_NQR_line_MHz": 3.8}, "Al2": {"Vzz_1e21_V_per_m2": 3.57, "asymmetry": 0.09, "isotope": "27Al", "quadrupole_coupling_size_MHz": 12.6, "highest_NQR_line_MHz": 3.79}}}, "ground_state": {"method": "r²SCAN", "program": "dft", "energy_above_hull_meV_per_atom": 13, "magnetic_order": "none"}, "notes_on_the_results": {"notes": ["By Löwdin's projections in the DFT code, Pt's d orbitals hold 9.05 electrons, and dxy + dx²−y² − (dxz + dyz)/2 − dz² is −0.09, with z along the axis of Vzz. These counts move charge from anions to cations, so they compare only between sites with like neighbours, and to about 0.03 electron. A positive imbalance makes Vzz more positive, but uneven p orbitals, which aren't counted, often outweigh it.", "The gradient at Pt is what is left of large parts that cancel.", "At Sr1, Sr2, Rh, Al1 and Al2, a coarser mesh of k-points may change the gradient by up to a quarter, or by 0.04 × 10²¹ V/m² where it is small."]}, "run_times": {"this_property": ["r²SCAN single point with electric field gradients (8 atoms, 2,240 k-points): 1.7 min on 4 vCPUs (Intel Xeon).", "r²SCAN single point with electric field gradients on a coarser k-mesh as a check (8 atoms, 1,120 k-points): 2.1 min on 4 vCPUs (Intel Xeon).", "r²SCAN single point (8 atoms, 540 k-points): 37 s on 4 vCPUs (AMD EPYC).", "Together these used 18 vCPU-minutes."]}}